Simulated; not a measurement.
{"formula": "BaScO(AsO4)", "space_group": "C2/c", "property": "spin–orbit splittings at the band edges", "method": {"name": "r²SCAN with spin–orbit coupling", "program": "dft", "known_error": "In our tests on 11 semiconductors with no atom heavier than tellurium, r²SCAN's split-off energies were typically 5% under the measured ones (in Carrier and Wei, arXiv:cond-mat/0403409), while its gaps are usually too narrow, and its spin splittings have had only one test against measurement (Sakano et al., arXiv:1205.3005)."}, "notes": ["The bands, and so the gap, were made self-consistent with spin–orbit coupling, with no atom moved.", "The crystal has an inversion, which with time reversal keeps every level twofold, so no band's spins are split.", "Coordinates of k are in the reciprocal axes of the conventional cell.", "The remaining notes are on the crystal's structure and ground state.", "The gap in r²SCAN is typically 20 to 30% too narrow, by our tests."], "structure": {"cell": {"a": 7.164, "b": 9.616, "c": 7.427, "beta": 112.84}, "sites": [["Ba", "4e", 0, 0.33, 0.25], ["Sc", "4a", 0, 0, 0], ["As", "4e", 0, 0.6878, 0.25], ["O", "4e", 0, 0.0683, 0.25], ["O", "8f", 0.0953, 0.2106, 0.6187], ["O", "8f", 0.1783, 0.4164, 0.9112]], "relaxed_in": "r²SCAN", "starting_structure": "a calculated one from the Alexandria database"}, "values": {"r²SCAN_gap_without_the_coupling_eV": 3.62, "r²SCAN_gap_with_the_coupling_eV": 3.62, "valence_top_at": "zone-boundary point k = (0.5, 0.5, 0)", "conduction_bottom_at": "Γ", "valence_spin_splitting_meV": 0, "valence_spin_splitting_coefficient_α_eV_Å": 0, "conduction_spin_splitting_meV": 0, "conduction_spin_splitting_coefficient_α_eV_Å": 0}, "ground_state": {"method": "r²SCAN", "program": "dft", "energy_above_hull_meV_per_atom": 62, "magnetic_order": "none"}, "notes_on_the_results": {"notes": ["Without the coupling, neither edge is a threefold level that lies clear of the other bands, so no split-off energy is given."]}, "run_times": {"this_property": ["r²SCAN+SOC single point with band energies (16 atoms, 45 k-points, with a search for the band edges over many further k-points): 25 s on 16 vCPUs (AMD EPYC)."]}}